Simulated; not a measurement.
{"formula": "Au", "space_group": "Im-3m", "property": "surface energy and work function", "of": {"face": "(2 1 1)", "termination": "half a plane of Au, with Au at 1.34 Å beneath it as cut"}, "method": {"name": "r²SCAN on a slab", "program": "dft", "known_error": "In our r²SCAN tests, work functions were 0.2 eV too low on average and up to 0.7 (37 faces of 16 crystals), and five elements' mean surface energies within 21% of measurement; compounds' are untested."}, "notes": ["The surface stress is rough: in our test on one face of a metal, it went from 0.8 to 1.9 N/m with the mesh and the thickness.", "The cut leaves half of one plane on each side, and a face that ends in a whole plane can have very different values.", "The cut breaks 60.8 Au–Au (2.84 to 3.28 Å) bonds per nm², for the two new faces together.", "The slab is bare and stoichiometric. A learned potential (PET-OMat) chose its cut and starting positions, from which r²SCAN relaxed it, with its middle held. A reconstruction may have been missed, and no other thickness was tried.", "The values leave out spin–orbit coupling."], "caution": "Some of these results are doubtful; see the notes after them.", "values": {"surface_energy_J_per_m2": 0.93, "work_function_eV": 5.08, "tensile_surface_stress_averaged_over_directions_N_per_m": 1.7, "outer_atoms_move_out_from_slab_middle_A": {"Au": -0.42}}, "measured": ["Measured on Au (Fm-3m): mean surface energy 1.4 J/m² (solid-vapor).", "Measured on Au (fcc, Fm-3m): mean surface energy 1.4 J/m² (solid surface tension).", "Measured on Au (fcc, Fm-3m): mean surface energy 1.4 J/m².", "Measured on Au (Fm-3m): work function 5.1 eV (approximate value).", "Measured on Au (Fm-3m): work function 5.1 eV (photoelectric)."], "structure": {"cell": {"a": 3.278}, "sites": [["Au", "2a", 0, 0, 0]], "relaxed_in": "r²SCAN", "starting_structure": "a calculated one from the Materials Cloud three-dimensional crystals database, as copied in the data set Massive Atomic Diversity", "slab": {"atoms": 24, "thickness_A": 16.1, "surface_cell": {"a": 2.84, "b": 9.27, "gamma": 90.0}}}, "ground_state": {"method": "r²SCAN", "program": "dft", "energy_above_hull_meV_per_atom": 20, "magnetic_order": "none"}, "notes_on_the_results": {"notes": ["Relaxing moves Au atoms by up to 1.4 Å, so the values are of a face that has rearranged, and may no longer end as it was cut.", "Another cut of this face gives 0.87 J/m².", "The remaining notes are on the crystal's structure and ground state.", "Another structure of this formula, one from the Materials Project in space group Fm-3m, lies 20 meV per atom below the crystal."]}, "run_times": {"this_property": ["The learned potential PET-OMat, first guess at the structure, which DFT may not use (1 atom): 8 s on 4 vCPUs (AMD EPYC).", "The learned potential PET-OMat, screening and relaxations of candidate slabs, 3 runs (at most 112 atoms): from 17 s (1 face) to 62 s (7 faces) on 16 vCPUs (AMD EPYC), summing to 1.7 min.", "r²SCAN relaxation in a fixed cell, 5 runs (cell with vacuum): from 7 s (7 atoms, 169 k-points, 3 steps) to 56 s (24 atoms, 52 k-points, 7 steps) on 16 vCPUs, summing to 2.0 min.", "r²SCAN single point, 5 runs: from 16 s (2 atoms, 5,880 k-points) to 43 s (24 atoms, 120 k-points, cell with vacuum) on 16 vCPUs (AMD EPYC), summing to 2.1 min.", "r²SCAN single point, 5 runs: from 19 s (1 atom, 11,200 k-points) to 43 s (1 atom, 11,760 k-points) on 4 vCPUs (AMD EPYC), summing to 2.4 min.", "Together these used 1.7 vCPU-hours.", "These runs were for 5 cuts of its faces together."]}}